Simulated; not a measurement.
{"formula": "ZnCrO4", "space_group": "P2_1/c", "property": "band gap under pressure", "method": {"name": "r²SCAN, from cells of slightly less and more volume with the shape and atoms relaxed, at 0 K", "program": "dft", "known_error": "In our tests of r²SCAN on nine mostly stiff crystals without moments, the gap's dE/d ln V was on average 1.0 eV from the measured one and its dE/dP 7 meV per GPa, though a soft crystal's error per GPa can be many times that."}, "notes": ["The remaining notes are on the crystal's structure and ground state.", "The gap in r²SCAN is typically 20 to 30% too narrow, by our tests."], "caution": "The crystal's structure or ground state is in some doubt; see the notes after the results.", "structure": {"cell": {"a": 5.138, "b": 8.171, "c": 8.073, "beta": 115.4}, "sites": [["Zn", "4e", 0.0924, 0.0385, 0.3368], ["Cr", "4e", 0.3485, 0.7001, 0.5825], ["O", "4e", 0.1378, 0.6326, 0.0316], ["O", "4e", 0.2272, 0.5806, 0.4043], ["O", "4e", 0.3325, 0.6056, 0.756], ["O", "4e", 0.3205, 0.2586, 0.8635]], "relaxed_in": "r²SCAN", "starting_structure": "a calculated one from the Alexandria database"}, "values": {"gap_slope_with_pressure_meV_per_GPa": -34.2, "gap_slope_with_log_volume_eV": 1.26, "least_direct_gap_slope_with_log_volume_eV": 1.47, "hydrostatic_bulk_modulus_GPa": 36.8}, "ground_state": {"method": "r²SCAN", "program": "dft", "energy_above_hull_meV_per_atom": 27, "band_gap_eV": 2.43, "magnetic_order": "none"}, "notes_on_the_results": {"notes": ["With 2% less and more volume (steps of 0.02 in ln V), and the shape and atoms relaxed, the pressure changes by +0.68 and −0.79 GPa, which is a bulk modulus of 36.8 GPa. Each 1% of volume changes a by 0.06%, b by 0.20% and c by 0.27%, and the angles too.", "The r²SCAN gap changes by −27 meV when squeezed and by +24 meV when stretched, so dE/d ln V is 1.26 eV and dE/dP is −34.2 meV per GPa.", "The least direct gap changes by −31 meV when squeezed and by +28 meV when stretched, so its dE/d ln V is 1.47 eV and its dE/dP is −40.1 meV per GPa.", "The remaining notes are on the crystal's structure and ground state.", "The crystal's relaxation moved far from the starting structure.", "The crystal lies 27 meV per atom above another structure of this formula, one from the Materials Project in space group Cmcm."]}, "run_times": {"this_property": ["r²SCAN relaxation in a fixed cell, 9 runs (24 atoms, 144 k-points): from 20 s (2 steps) to 66 s (5 steps) on 16 vCPUs (Intel Xeon), summing to 6.9 min.", "r²SCAN single point with band energies, 3 runs (24 atoms, 36 k-points): from 8 s to 24 s (both of those: bands at 60 k-points) on 16 vCPUs (Intel Xeon), summing to 49 s.", "Together these used 2.1 vCPU-hours."]}}